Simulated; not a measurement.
{"formula": "Na2PdO2", "space_group": "Immm", "property": "band gap", "method": {"name": "HSE06, without phonons or spin–orbit coupling, but for the values that name the coupling", "program": "dft", "known_error": "We have no test on such crystals, and in our tests on nine compounds of Pd, Pt or Ir without moments, none an oxide, fluoride or chloride, HSE06 missed the measured gap by 0.3 eV on average, either way."}, "notes": ["If this gap lies between the filled and the empty d levels of Pd, excitations within that shell can absorb light far below it.", "HSE06's band edges were sought on its k-mesh, at points where the ground state's bands lie at or near their edges, and where its own levels pointed to a narrower gap. So a place that symmetry doesn't fix is usually taken from those bands, and is only rough.", "Coordinates of k are in the reciprocal axes of the conventional cell."], "structure": {"cell": {"a": 3.071, "b": 4.549, "c": 9.63}, "sites": [["Na", "4i", 0, 0, 0.3201], ["Pd", "2a", 0, 0, 0], ["O", "4j", 0.5, 0, 0.14]], "relaxed_in": "r²SCAN", "starting_structure": "a calculated one, made by putting other elements into a structure from the Materials Project or the Crystallography Open Database and relaxing it with the learned potential PET-OMat"}, "values": {"band_gap_eV": 3.11, "gap_type": "indirect", "valence_top_at": "zone-boundary point k = (0, 0, 1)", "conduction_bottom_at": "near k = (0.29, 0, 1)", "least_direct_gap_eV": 3.76, "least_direct_gap_at": "near k = (0.22, 0, 1)", "band_gap_with_spin_orbit_eV": 3.11}, "ground_state": {"method": "r²SCAN", "program": "dft", "energy_above_hull_meV_per_atom": 0, "band_gap_eV": 1.58, "magnetic_order": "none"}, "notes_on_the_results": {"notes": ["Spin–orbit coupling doesn't change the gap in r²SCAN on this structure, and so is taken not to change HSE06's."]}, "run_times": {"this_property": ["HSE06 single point with band energies (5 atoms, 135 k-points, bands at 9 k-points): 8 s on 16 vCPUs (AMD EPYC).", "r²SCAN+SOC single point with band energies (5 atoms, 135 k-points, with a search for the band edges over many further k-points): 5 s on 16 vCPUs (AMD EPYC).", "Together these used 3.5 vCPU-minutes.", "Of these, the runs added for a study of the band edges with spin–orbit coupling (methods run: r²SCAN+SOC) used 80 vCPU-seconds.", "A calculation may also rest on runs that weren't added for it."]}}